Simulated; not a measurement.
{"formula": "TiNi4Pt7", "space_group": "P-1", "property": "magnetic ground state among collinear orders", "method": {"name": "r²SCAN", "program": "dft", "known_error": "On metals of V to Ni other than oxides and halides in our tests, it told rightly whether a magnet has a net moment or is an antiferromagnet in 82 of 96, made strong magnets' net moments 14% too large on average, and gave moments to 13 of 22 that have no magnetic order. Its competing phases and elements may have used any of our builds. Put on one zero, their energies agreed within 0.13 meV per atom in nine of ten, but about one magnetic run in fifty ended in another state."}, "notes": ["The moments are spins alone, and a site's is that within a sphere whose radius is about 0.4 of its atom's shortest bond.", "A label such as Ni1 counts that element's sites, in the structure's order.", "The values with spin–orbit coupling rest on a further run, with no atom moved and the spins started along c. All the others leave it out.", "Moments that are too large can reverse the polarisation's sign, as they do in iron.", "In our tests r²SCAN made most magnetic metals' net moments too large, a few by over half. A weak moment can be several times too large, and even a large one may not be real."], "caution": "Some of these results are doubtful; see the notes after them.", "structure": {"cell": {"a": 4.73, "b": 5.378, "c": 7.106, "alpha": 77.36, "beta": 71.15, "gamma": 88.88}, "sites": [["Ti", "1a", 0, 0, 0], ["Ni", "2i", 0.1695, 0.4161, 0.3354], ["Ni", "2i", 0.3453, 0.8336, 0.6644], ["Pt", "1c", 0, 0.5, 0], ["Pt", "2i", 0.1627, 0.9175, 0.341], ["Pt", "2i", 0.3206, 0.3324, 0.6651], ["Pt", "2i", 0.4897, 0.7488, 1.0002]], "relaxed_in": "r²SCAN", "starting_structure": "a calculated one from the Alexandria database"}, "values": {"magnetic_order": "ferromagnetic", "kind_of_order_is_decided_in_this_method": true, "net_moment_μB_per_formula_unit": 4.46, "magnetisation_T": 0.31, "site_moments_μB": {"Ti": -0.19, "Ni1": 0.87, "Ni2": 0.83, "Pt1": 0.19, "Pt2": 0.29, "Pt3": 0.27, "Pt4": 0.18}, "spin_polarisation_at_fermi_level_percent": -45, "with_spin_orbit": {"sizes_of_spin_moments_μB": {"Ti": 0.18, "Ni": 0.81, "Pt": {"from": 0.16, "to": 0.26}}, "net_spin_moment_μB_per_formula_unit": 4.16}, "without_it_on_the_same_k_points": {"sizes_of_spin_moments_μB": {"Ti": 0.19, "Ni": 0.85, "Pt": {"from": 0.17, "to": 0.29}}, "net_spin_moment_μB_per_formula_unit": 4.45}, "list_of_orders": [{"order": "parallel spins", "energy_meV_per_magnetic_atom": 0}, {"order": "spins opposed in none of the Ni2–Ni2 pairs at 2.62 Å, none of the Ni1–Ni2 pairs at 2.64 Å, none of the Ni1–Ni1 pairs at 2.70 Å and all of the Ni1–Ni2 pairs at 4.61 Å", "energy_meV_per_magnetic_atom": 10.7}, {"order": "spins opposed in none of the Ni2–Ni2 pairs at 2.62 Å, all of the Ni1–Ni2 pairs at 2.64 Å, all of the Ni1–Ni1 pairs at 2.70 Å and all of the Ni1–Ni2 pairs at 4.61 Å", "energy_meV_per_magnetic_atom": 33}, {"order": "spins opposed in all of the Ni2–Ni2 pairs at 2.62 Å, none of the Ni1–Ni2 pairs at 2.64 Å, none of the Ni1–Ni1 pairs at 2.70 Å and none of the Ni1–Ni2 pairs at 4.61 Å", "energy_meV_per_magnetic_atom": 39}]}, "ground_state": {"method": "r²SCAN", "program": "dft", "energy_above_hull_meV_per_atom": 89}, "notes_on_the_results": {"notes": ["By their coarse meshes of k-points, the list's energies can be several meV off.", "The polarisation is averaged over about 0.1 eV, and is negative since it favours the minority spin.", "This is the lowest state found from 34 collinear starts. The list's distances and energies, per Ni, are from rougher runs with fewer k-points, on the structure relaxed from parallel spins. With the two compared states relaxed and with the full k-points, the best other state lies 11.0 meV per Ni higher. The list leaves out further states, from +34 up."]}}